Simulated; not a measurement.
{"formula": "ZnRh2O4", "space_group": "Fd-3m", "property": "pair of antisites", "of": {"defect": "Rh and Zn on each other's sites", "charge": 0}, "method": {"name": "r²SCAN supercell, relaxed in a fixed cell", "program": "dft", "known_error": "It wasn't checked against measurement; in our tests larger cells changed it by up to 0.52 eV, and may change it by more where the two atoms aren't neighbours or leave their sites."}, "notes": ["Two nearby atoms of unlike elements, from among Rh and Zn, were exchanged in a supercell of 84 atoms that repeats every 10.4 Å, and all atoms were relaxed in the fixed cell.", "Only the neutral defect was calculated, though in a crystal with a gap a charged one may cost less.", "The remaining notes are on the crystal's structure and ground state.", "The gap of an oxide of Zn, Cd, In or tetravalent Sn in r²SCAN is often half the real one."], "structure": {"origin_choice": 2, "cell": {"a": 8.521}, "sites": [["Zn", "8a", 0.125, 0.125, 0.125], ["Rh", "16d", 0.5, 0.5, 0.5], ["O", "32e", 0.2599, 0.2599, 0.2599]], "relaxed_in": "r²SCAN", "starting_structure": "a measured one from the Crystallography Open Database"}, "values": {"energy_to_exchange_two_nearby_atoms_eV": 1.8}, "ground_state": {"method": "r²SCAN", "program": "dft", "energy_above_hull_meV_per_atom": 0, "magnetic_order": "none"}, "notes_on_the_results": {"notes": ["The pair is Rh–Zn (3.53 Å), whose exchange takes 1.80 eV.", "The mean distance to the atoms that were nearest to each site goes from 2.05 to 2.10 Å with Zn on Rh's site (6 O, which end at 2.04 to 2.23 Å) and from 1.99 to 2.06 Å with Rh on Zn's site (4 O, which end at 1.97 to 2.12 Å).", "The exchanged atoms' moments: Rh +1.2 μB, against +0.0 on its own site. Each is counted in a sphere whose size follows the atom's shortest bond, so part of a change can come from that. It has a moment of 2.00 μB. The crystal's gap in r²SCAN is 1.38 eV, and the swap leaves 1.0 empty states in it, about 0.4 eV above the valence band, and 2.0 empty states in it, about 1.0 eV above the valence band. Further empty levels lie down to about 0.2 eV under the conduction band.", "A learned potential (PET-OMat) gave DFT its first guess, and found no other low minimum by pushing the atoms around this pair, leaving aside any in which it goes back."]}, "run_times": {"this_property": ["The learned potential PET-OMat, relaxations of a supercell with an antisite pair (84 atoms, 1 defect position): 45 s on 16 vCPUs (Intel Xeon).", "r²SCAN relaxation in a fixed cell, 3 runs (84 atoms, 6 k-points): from 24 s (4 steps) to 68 s (spin-polarised, 7 steps) on 16 vCPUs (AMD EPYC), summing to 2.2 min.", "r²SCAN single point, 2 runs (84 atoms, spin-polarised): 33 s (6 k-points) and 92 s (3×3×3 k-mesh) on 16 vCPUs (AMD EPYC).", "r²SCAN single point, 2 runs (14 atoms): 8 s (36 k-points) and 15 s (162 k-points) on 4 vCPUs (AMD EPYC).", "Together these used 82 vCPU-minutes.", "Its runs, timed or not, include those on the perfect crystal."]}}